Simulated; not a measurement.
{"series": "Core levels after a step on hydroxylated monoclinic HfO₂(-111), with 2.3 terminal OH and 2.3 bridging OH per nm²: M(NMe₂)₃ binds at O–H and loses NMe₂ as HNMe₂", "what_changes": "the central atom M", "about": "These values are gathered from the members' own records, and the series may have further members that aren't given here. A pair of members is compared in the methods that have both. The methods disagree on it if two put it in opposite orders, each by more than any stated margin, and it's otherwise too close to tell if one is within that margin. Signs are counted likewise. A percentage is null where the mean size is within the margin. Agreement between methods doesn't show that they're right.", "quantities": [{"quantity": "N 1s binding energy from the clean face's vacuum level, in eV", "methods_and_checks": ["Plane-wave PAW DFT in VASP 6.6.1, as the difference of total energies with and without a core hole, corrected on a surface for the hole's periodic images. Each functional takes the same structure, which r²SCAN+rVV10 in our DFT code relaxed, mostly from a learned potential's proposal. Each element's binding energies are tied to one measured line, so the functionals' agreement on their size shows little, and it's their changes between members that test them. The runs have a frozen core, and on our test molecules r²SCAN's 2p shifts of Al, Si, P and S were on average 6 to 7% larger than all-electron PySCF's, by up to 0.6 eV, and some metals' were off by as large a share or more. A small shift whose initial- and final-state parts nearly cancel can be off by a larger one. A member with unlike atoms of an element gives the sort that its note names. Unless the quantity names an element, that atom can be of another element from one member to the next, as the one that binds comes first. Outside metals each face has its own zero, its vacuum level, so a change of binding energy between faces includes that of their potentials, and spectra wouldn't show it as it stands. Members can differ in their site and coverage, and their own records have the known errors."], "members": [{"member": "Ga (monomer)", "note": "1s of N in C4H12GaN2, bonded to 2 C and Ga, and to Hf of the surface; its own record has a doubt; its sort is unchecked against measurements", "r²SCAN": 403.57, "HSE06": 403.68, "PBEsol": 403.72}, {"member": "Sb", "note": "1s of N in C4H12N2Sb, bonded to 2 C and Sb, and to Hf of the surface; its own record has a doubt; its sort is unchecked against measurements. Its energy was slow to settle, probably as electrons drifted into a level that the hole pulls down, so every functional's value may include some or all of that transfer.", "HSE06": 403.91, "PBEsol": 404.0}]}, {"quantity": "C 1s binding energy from the clean face's vacuum level, in eV", "methods_and_checks": ["Plane-wave PAW DFT in VASP 6.6.1, as the difference of total energies with and without a core hole, corrected on a surface for the hole's periodic images. Each functional takes the same structure, which r²SCAN+rVV10 in our DFT code relaxed, mostly from a learned potential's proposal. Each element's binding energies are tied to one measured line, so the functionals' agreement on their size shows little, and it's their changes between members that test them. The runs have a frozen core, and on our test molecules r²SCAN's 2p shifts of Al, Si, P and S were on average 6 to 7% larger than all-electron PySCF's, by up to 0.6 eV, and some metals' were off by as large a share or more. A small shift whose initial- and final-state parts nearly cancel can be off by a larger one. A member with unlike atoms of an element gives the sort that its note names. Unless the quantity names an element, that atom can be of another element from one member to the next, as the one that binds comes first. Outside metals each face has its own zero, its vacuum level, so a change of binding energy between faces includes that of their potentials, and spectra wouldn't show it as it stands. Members can differ in their site and coverage, and their own records have the known errors."], "members": [{"member": "Ga (monomer)", "note": "1s of C in C4H12GaN2, bonded to 3 H and N; its own record has a doubt; its sort is unchecked against measurements", "r²SCAN": 290.5, "HSE06": 290.54, "PBEsol": 290.44}, {"member": "Sb", "note": "1s of C in C4H12N2Sb, bonded to 3 H and N; the mean of 1 at 290.42 and 3 at 290.82 in r²SCAN; its own record has a doubt; its sort is unchecked against measurements. At least one line's energy was slow to settle, probably as electrons drifted into a level that the hole pulls down, so every functional's value may include some or all of that transfer.", "HSE06": 290.74, "PBEsol": 290.62}]}, {"quantity": "shift from the substrate's own line, of a surface atom that the species has changed, in eV", "methods_and_checks": ["Plane-wave PAW DFT in VASP 6.6.1, as the difference of total energies with and without a core hole, corrected on a surface for the hole's periodic images. Each functional takes the same structure, which r²SCAN+rVV10 in our DFT code relaxed, mostly from a learned potential's proposal. Each element's binding energies are tied to one measured line, so the functionals' agreement on their size shows little, and it's their changes between members that test them. The runs have a frozen core, and on our test molecules r²SCAN's 2p shifts of Al, Si, P and S were on average 6 to 7% larger than all-electron PySCF's, by up to 0.6 eV, and some metals' were off by as large a share or more. A small shift whose initial- and final-state parts nearly cancel can be off by a larger one. A member with unlike atoms of an element gives the sort that its note names. Unless the quantity names an element, that atom can be of another element from one member to the next, as the one that binds comes first. Outside metals each face has its own zero, its vacuum level, so a change of binding energy between faces includes that of their potentials, and spectra wouldn't show it as it stands. Members can differ in their site and coverage, and their own records have the known errors."], "members": [{"member": "Ga (monomer)", "note": "4f7/2 of surface Hf bonded to 6 O, and to N of the species; its own record has a doubt; its sort is unchecked against measurements", "r²SCAN": 0.09, "HSE06": 0.11, "PBEsol": 0.08}, {"member": "Sb", "note": "4f7/2 of surface Hf bonded to 6 O, and to N of the species; its own record has a doubt; its sort is unchecked against measurements. Its energy was slow to settle, probably as electrons drifted into a level that the hole pulls down, so every functional's value may include some or all of that transfer.", "HSE06": 0.02, "PBEsol": 0.03}]}]}